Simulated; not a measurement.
{"formula": "C17H14N4S", "space_group": "P2_1", "property": "effective masses", "method": {"name": "r²SCAN+rVV10 without spin–orbit coupling or phonons, as the bare bands' conductivity masses, averaged over each edge's carriers at 300 K", "program": "The DFT code and BoltzTraP2 26.3.1", "known_error": "We have no test on crystals of molecules or on bands as narrow as its electrons', whose masses depend strongly on the functional, and whose real carriers often hop as small polarons."}, "notes": ["A carrier's mass is the harmonic mean over directions.", "The distance to the next band is the least at one k-point, among the states within 0.1 eV of the edge.", "A density-of-states mass gives the effective density of states at 300 K, and can lie under the conductivity mass where a band isn't parabolic.", "Values are capped at 50 mₑ. A heavier mass is only rough, and the interpolation's noise can make it far too light.", "Coordinates of k are in the reciprocal axes of the conventional cell.", "The remaining notes are on the crystal's structure and ground state.", "In a crystal of molecules, the gap in r²SCAN+rVV10 was typically 35 to 45% narrower than by G₀W₀ in our tests."], "structure": {"cell": {"a": 9.52, "b": 6.189, "c": 12.757, "beta": 108.46}, "sites": [["C", "2a", 0.0014, 0, 0.1598], ["C", "2a", 0.0416, 0.3383, 0.922], ["C", "2a", 0.0834, 0.6824, 0.8481], ["C", "2a", 0.0991, -0.0125, 0.5849], ["C", "2a", 0.1082, 0.1687, 0.6513], ["C", "2a", 0.1663, 0.3638, 0.0119], ["C", "2a", 0.1952, -0.0267, 0.5227], ["C", "2a", 0.2133, 0.7126, 0.9389], ["C", "2a", 0.2124, 0.3265, 0.6541], ["C", "2a", 0.2543, 0.5513, 0.0237], ["C", "2a", 0.3009, 0.9004, 0.949], ["C", "2a", 0.3075, 0.2965, 0.5912], ["C", "2a", 0.3706, 0.3957, 0.281], ["C", "2a", 0.3816, 0.5895, 0.1165], ["C", "2a", 0.4226, 0.9317, 0.0403], ["C", "2a", 0.4273, 0.443, 0.5935], ["C", "2a", 0.4628, 0.7751, 0.1243], ["H", "2a", 0.0252, 0.6935, 0.0866], ["H", "2a", 0.0182, 0.8617, 0.5805], ["H", "2a", 0.0345, 0.1869, 0.7004], ["H", "2a", 0.0492, 0.8088, 0.7863], ["H", "2a", 0.1028, 0.9795, 0.2284], ["H", "2a", 0.1972, 0.2399, 0.075], ["H", "2a", 0.1917, 0.8356, 0.469], ["H", "2a", 0.2214, 0.4705, 0.7043], ["H", "2a", 0.2684, 1.0219, 0.8844], ["H", "2a", 0.3738, 0.185, 0.4074], ["H", "2a", 0.4406, 0.299, 0.8045], ["H", "2a", 0.5116, 0.3245, 0.1971], ["H", "2a", 0.4884, 0.0771, 0.0482], ["H", "2a", 0.4903, 0.4068, 0.5377], ["N", "2a", 0.2968, 0.1231, 0.5252], ["N", "2a", 0.4308, 0.4289, 0.2002], ["N", "2a", 0.4224, 0.2223, 0.3474], ["N", "2a", 0.4625, 0.6037, 0.6609], ["S", "2a", 0.2404, 0.5526, 0.3047]], "relaxed_in": "r²SCAN+rVV10", "starting_structure": "a measured one from the Crystallography Open Database"}, "values": {"electron_mass_mₑ": 5.9, "electron_masses_by_direction_mₑ": {"along b": 2.9, "at 7° from a": 6.7, "at 7° from the normal to the ab plane": "over 50"}, "electron_density_of_states_mass_mₑ": 4.7, "effective_density_of_conduction_states_at_300_K_per_cm3": 2.6e+20, "conduction_bottom_at": "zone-boundary point k = (0, 0, 0.5)", "distance_to_the_next_conduction_band_eV": 0.05, "hole_mass_mₑ": 2.1, "hole_masses_by_direction_mₑ": {"along b": 1.1, "along a": 1.8, "normal to the ab plane": "over 50"}, "hole_density_of_states_mass_mₑ": 2.4, "effective_density_of_valence_states_at_300_K_per_cm3": 9.6e+19, "valence_top_at": "zone-boundary point k = (0, 0, 0.5)", "distance_to_the_next_valence_band_eV": 0.11}, "ground_state": {"method": "r²SCAN+rVV10", "program": "dft", "energy_above_hull_meV_per_atom": 225, "magnetic_order": "none"}, "notes_on_the_results": {"notes": ["Electrons, whose edge lies at the zone-boundary point k = (0, 0, 0.5): 2.91 mₑ along b, 6.71 at 7° from a and 68 at 7° from the normal to the ab plane, with a harmonic mean of 5.91. Their density-of-states mass, with all bands and valleys, is 4.75 mₑ. At the edge's own wavevector, the next band lies 0.19 eV higher. Among the states within 0.1 eV of the edge, that vertical distance falls to about 0.05 eV.", "Holes, whose edge lies at the zone-boundary point k = (0, 0, 0.5): 1.13 mₑ along b, 1.84 along a and 60 normal to the ab plane, with a harmonic mean of 2.08. Their density-of-states mass, with all bands and valleys, is 2.45 mₑ. At the edge's own wavevector, the next band lies 0.30 eV lower. Among the states within 0.1 eV of the edge, that vertical distance falls to about 0.11 eV.", "The remaining notes are on the crystal's structure and ground state.", "Its volume ends 6% smaller than in the measured structure from which it began. The calculation leaves out thermal and zero-point expansion."]}, "run_times": {"this_property": ["r²SCAN+rVV10 single point with band energies, 5 runs (72 atoms, 18 k-points): from 26 s (bands at 28 k-points) to 2.5 min (bands at 320 k-points) on 16 vCPUs (Intel Xeon), summing to 7.8 min.", "BoltzTraP2, band interpolation and Boltzmann transport (72 atoms, 7 bands, 314 irreducible k-points): 3 s on 4 vCPUs (AMD EPYC).", "Together these used 2.1 vCPU-hours."]}}